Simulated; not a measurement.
{"material": "amorphous Ge₄₁S₂₂Te₂₀Se₁₇", "family": "selector and phase-change alloys", "design": {"base": "Ge", "second": "S", "second_percent": 22, "third": "Te", "third_percent": 20, "fourth": "Se", "fourth_percent": 17}, "nominal_atomic_percent": {"Ge": 41.0, "S": 22.0, "Se": 17.0, "Te": 20.0}, "method": "One cell of this glass, which learned potentials quenched from the melt and DFT then relaxed. One cell's values scatter about the glass's. The melts were cooled under a load, which was chosen to bring six trial glasses near their measured densities. So fast a quench leaves more disorder than a real glass has, and the composition may really crystallise or unmix. VASP then calculated the cells in r²SCAN+rVV10 at one k-point, without spin. A cell counts as relaxed if no force is over 0.15 eV/Å. A learned potential proposes how the ions follow a strain or a field, and directions in which it slides are pinned. That can leave one cell's modulus a fifth too high. The moduli are Voigt's averages, an upper bound. Neighbours are counted within 0.4 Å of the sum of their covalent radii but not across four-membered rings, and their means are over the atoms. The mean bond length averages each kind of bond's median. The formation energy is from the elements' crystals and molecules, whose runs had their own cutoff and k-meshes, with no correction. The electrons' responses are plain r²SCAN's. The spectrum is of independent electrons on a finer mesh, with the empty bands raised by HSE06's shift. Tauc's line is fitted where α is 100,000 to 400,000 per cm. The index is at 1550 nm, from that spectrum alone. The index leaves out the defects' absorption, below the Tauc gap or under 0.25 eV in r²SCAN. A nearly gapless cell's index can be a fifth from the others'.", "check_against_measurements": {"summary": "Against measurements on chalcogenide films and glasses, this method's mean error, and its root-mean-square error in a change, were: density 3% low and 4% (32 cases, and 1 with no value); Young's modulus 14% low and 20% (32 cases); index 7% high and 11% (18 cases); dielectric constant κ 4% high and 24% (8 cases, and 2 with no value); Tauc gap 22% low and 29% (27 cases). Over amorphous materials of all sorts, they were 1% high and 2% for 50 bond lengths, and 1% high and 13% for 53 coordination numbers. Between like materials the Tauc gap did no better than predicting no change. There were too few cases to judge dielectric constant κ. No formation energy or thermal conductivity was compared.", "properties": {"density": {"bar": "met", "least_change_taken_as_resolved": "10%"}, "Young's modulus": {"bar": "missed, with an error in a change of 20%, against a bar of 13% and 44% for predicting no change", "least_change_taken_as_resolved": "22%"}, "refractive index": {"bar": "missed, with an error in a change of 11%, against a bar of 3.5% and 22% for predicting no change", "least_change_taken_as_resolved": "13%"}, "mean bond length": {"bar": "missed, with an error in a change of 2.7% among films, against a bar of 2% and 22% for predicting no change", "least_change_taken_as_resolved": "4%"}, "mean coordination number": {"bar": "missed, with an error in a change of 13% (15% among films), against a bar of 10% and 69% for predicting no change", "least_change_taken_as_resolved": "17%"}}, "failed": {"Tauc gap, between like materials": "an error in a change of 29%, against a bar of 9% and 24% for predicting no change"}}, "atoms_in_the_cell": {"Ge": 41, "S": 22, "Se": 17, "Te": 20}, "density_g_per_cm3": 4.345, "youngs_modulus_gpa": 22.128, "mean_coordination": 2.78, "mean_bond_length_angstrom": 2.447, "formation_energy_ev_per_atom": -0.114, "static_dielectric_constant": 13.468, "refractive_index": 3.07, "tauc_gap_ev": 1.036, "bulk_modulus_gpa": 16.946, "shear_modulus_gpa": 8.628, "electronic_dielectric_constant": 8.581, "hse06_gap_between_levels_at_gamma_ev": 1.116, "failures": [], "structure_from_the_learned_potential": {"cubic_cell_side_angstrom": 14.235, "positions_angstrom": {"Ge": [[8.015, 11.644, 1.877], [1.574, 7.53, 5.364], [7.64, 10.196, 5.201], [0.916, 10.399, 10.068], [6.253, 3.992, 2.557], [13.927, 13.828, 2.017], [5.288, 1.319, 6.291], [1.269, 0.821, 6.572], [2.595, 11.853, 0.136], [8.397, 4.937, 8.082], [5.462, 6.956, 10.744], [4.024, 6.629, 7.652], [8.31, 1.21, 2.81], [12.723, 5.053, 0.149], [9.139, 2.556, 4.968], [1.325, 1.17, 14.122], [5.696, 12.37, 7.164], [0.517, 10.507, 2.578], [5.753, 7.091, 0.755], [12.309, 5.615, 6.952], [5.111, 10.609, 12.063], [5.201, 0.987, 0.492], [2.268, 11.426, 7.121], [13.1, 2.823, 5.114], [1.26, 4.227, 6.985], [8.508, 1.822, 0.453], [10.934, 1.446, 9.824], [10.271, 2.589, 13.156], [11.105, 5.063, 3.382], [7.613, 8.131, 2.516], [6.285, 4.933, 11.908], [0.854, 7.335, 0.557], [8.211, 13.701, 10.812], [0.643, 9.768, 6.232], [8.466, 10.043, 10.678], [10.958, 6.728, 11.211], [0.624, 11.036, 13.05], [10.09, 4.399, 11.499], [10.54, 9.521, 3.516], [10.403, 13.181, 7.864], [3.4, 3.936, 13.404]], "S": [[3.689, 8.218, 6.175], [6.798, 13.914, 5.984], [0.27, 5.278, 1.448], [6.864, 1.2, 13.262], [6.234, 8.502, 12.099], [9.252, 9.587, 1.493], [13.62, 0.672, 5.285], [1.869, 12.351, 2.238], [4.71, 3.365, 11.706], [9.001, 4.718, 4.019], [11.603, 3.566, 10.062], [13.982, 13.907, 13.873], [3.994, 11.89, 5.799], [0.876, 2.385, 8.143], [1.307, 9.199, 11.928], [11.969, 2.991, 3.216], [0.651, 4.094, 4.855], [11.769, 3.454, 6.807], [10.49, 0.691, 11.937], [0.089, 5.873, 7.982], [4.194, 2.948, 1.09], [1.413, 13.342, 7.973]], "Se": [[4.372, 10.364, 0.239], [12.271, 6.648, 4.781], [3.617, 4.47, 6.735], [3.079, 10.468, 9.121], [7.194, 5.181, 14.085], [1.118, 1.64, 2.136], [9.01, 1.042, 8.511], [7.085, 10.511, 7.501], [9.963, 12.09, 10.126], [10.88, 6.112, 1.258], [12.383, 2.716, 14.172], [0.085, 12.344, 11.173], [8.779, 8.135, 4.931], [12.469, 0.076, 8.806], [1.388, 2.961, 12.594], [3.386, 14.056, 13.48], [7.96, 3.877, 10.431]], "Te": [[13.049, 10.354, 0.599], [6.594, 3.411, 5.494], [13.37, 6.2, 12.122], [5.866, 10.07, 3.343], [4.904, 6.096, 3.167], [2.986, 6.706, 10.058], [7.565, 11.589, 12.751], [3.305, 6.51, 13.61], [13.417, 11.228, 4.655], [5.35, 13.311, 9.584], [5.936, 14.191, 2.727], [2.154, 8.493, 2.83], [10.385, 8.952, 12.27], [13.336, 9.659, 8.356], [6.625, 7.031, 8.319], [9.379, 11.932, 4.38], [9.979, 13.948, 1.361], [4.837, 1.671, 8.816], [3.151, 1.199, 4.822], [10.51, 6.872, 8.494]]}}, "structure_relaxed_by_dft": {"cubic_cell_side_angstrom": 14.253, "positions_angstrom": {"Ge": [[8.049, 11.839, 1.688], [1.585, 7.473, 5.438], [7.803, 10.259, 5.028], [0.877, 10.343, 10.171], [6.439, 3.924, 2.855], [13.893, 13.806, 2.05], [5.224, 1.155, 6.305], [1.194, 0.774, 6.581], [2.56, 11.828, 0.214], [8.284, 4.846, 8.076], [5.422, 6.891, 10.854], [3.936, 6.571, 7.762], [8.298, 1.319, 2.649], [12.756, 5.065, 0.355], [9.109, 2.42, 4.946], [1.309, 1.11, 14.157], [5.819, 12.232, 7.163], [0.488, 10.439, 2.7], [5.83, 7.072, 0.765], [12.138, 5.597, 6.909], [5.066, 10.506, 12.068], [5.179, 0.977, 0.49], [2.276, 11.381, 7.19], [13.014, 2.762, 5.129], [1.121, 4.205, 7.012], [8.533, 1.852, 0.269], [10.967, 1.645, 9.839], [10.298, 2.868, 13.065], [11.024, 5.002, 3.424], [7.706, 8.324, 2.266], [6.32, 4.874, 11.939], [0.797, 7.357, 0.554], [8.293, 13.863, 10.848], [0.658, 9.694, 6.326], [8.669, 10.107, 10.686], [11.556, 7.132, 10.799], [0.606, 11.009, 13.145], [10.212, 4.841, 11.495], [10.653, 9.767, 3.086], [10.397, 13.372, 7.842], [3.4, 3.86, 13.416]], "S": [[3.661, 8.202, 6.324], [6.823, 13.853, 5.989], [0.153, 5.478, 1.781], [6.804, 1.169, 13.221], [6.269, 8.463, 12.144], [9.248, 9.777, 1.161], [13.553, 0.607, 5.29], [1.804, 12.322, 2.31], [4.702, 3.323, 11.698], [8.966, 4.693, 4.254], [11.584, 3.78, 10.001], [13.93, 13.912, 13.926], [4.046, 11.797, 5.872], [0.793, 2.338, 8.159], [1.365, 9.184, 12.046], [11.856, 2.906, 3.236], [0.594, 3.973, 4.865], [11.683, 3.406, 6.813], [10.589, 0.896, 11.937], [14.158, 5.83, 8.002], [4.169, 2.907, 1.08], [1.395, 13.32, 7.986]], "Se": [[4.324, 10.302, 0.273], [12.343, 6.524, 4.704], [3.483, 4.462, 6.745], [3.046, 10.565, 9.277], [7.248, 5.189, 14.085], [1.065, 1.605, 2.152], [9.01, 1.177, 8.548], [7.353, 10.459, 7.379], [10.007, 12.229, 10.123], [10.738, 6.024, 1.315], [12.353, 2.752, 14.25], [14.228, 12.264, 11.262], [9.059, 8.27, 4.589], [12.452, 0.207, 8.808], [1.326, 2.94, 12.686], [3.35, 14.012, 13.498], [8.044, 3.91, 10.542]], "Te": [[13.056, 10.237, 0.665], [6.536, 3.291, 5.614], [13.615, 6.278, 12.527], [5.916, 10.156, 3.275], [5.232, 6.153, 3.286], [2.938, 6.66, 10.172], [7.502, 11.618, 12.685], [3.332, 6.417, 13.709], [13.409, 11.178, 4.783], [5.631, 13.183, 9.601], [5.968, 14.209, 2.714], [2.197, 8.528, 2.998], [10.748, 9.172, 12.182], [13.33, 9.573, 8.46], [6.507, 6.962, 8.368], [9.477, 12.073, 4.205], [9.998, 14.005, 1.223], [4.78, 1.461, 8.837], [3.093, 1.117, 4.82], [10.149, 6.907, 8.01]]}}, "run_times": ["melt and quench on a learned NEP in LAMMPS, and an anneal on PET-MAD-S 1.6, 6 runs (100 atoms): 1,096 to 1,120 s each on 4 vCPUs (AMD EPYC).", "r²SCAN+rVV10 relaxation in VASP, 6 runs (100 atoms): 452 to 2,426 s each on 16 vCPUs (AMD EPYC, Intel Xeon).", "r²SCAN response to a field in VASP, 4 runs (100 atoms): 2,675 to 3,487 s each on 16 vCPUs (AMD EPYC).", "r²SCAN+rVV10 force constants in VASP, 4 runs (100 atoms): 378 to 1,926 s each on 16 vCPUs (AMD EPYC, Intel Xeon).", "r²SCAN+rVV10 elastic constants in VASP, 6 runs (100 atoms): 861 to 1,587 s each on 16 vCPUs (AMD EPYC).", "HSE06 levels in VASP, 4 runs (100 atoms): 173 to 272 s each on 16 vCPUs (AMD EPYC, Intel Xeon).", "r²SCAN optical spectrum in VASP, 4 runs (100 atoms): 350 to 796 s each on 16 vCPUs (AMD EPYC, Intel Xeon)."]}